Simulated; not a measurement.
{"formula": "Zr2ON2", "space_group": "P1", "property": "orbital make-up of the electronic states", "method": {"name": "r²SCAN, with Löwdin's projections of the states", "program": "our DFT code", "known_error": "In our tests on 61 crystals, our DFT code and VASP agreed within 0.05 eV on a centre and 1 point on a share nine times in ten, but another choice of orbitals often changes a share by 10 to 60% of itself, and typically moves a centre by 0.1 eV, or by 0.3 for an early metal's d and 0.7 for a metal's p."}, "notes": ["Our DFT code projects the states on free atoms' orbitals, made orthogonal by Löwdin's method, and our own script averages over energy, so counts and shares are approximate.", "A shell's centre is the mean energy of the middle 80% of its filled states, over all its element's atoms, and its marks are the means around their 10% and 90% points. Its count includes its share of the bonds, so a formally empty shell has one too.", "What a shell has below the lowest energy that is counted, as in the 2s bands of N, O and F, is left out, so its count can be short.", "Energies are from the valence-band top, and states are counted down to −12 eV. A shell may have gaps between its marks, so its centre is a mean and needn't be a level. Weight in a distant band can pull a mark far out, and the centre too.", "The shares of the highest filled and the lowest empty state are means over any states that are degenerate with them. Those within 0.3 eV can differ, since a flatter band nearby can outweigh that state.", "The rest of the states lies in shells that aren't named, such as most elements' outer s, or in no orbital, as between the atoms. Most metals' empty p shells aren't projected on, so their neighbours' counts and shares take in part of that weight.", "The remaining notes are on the crystal's structure and ground state.", "The gap in r²SCAN is typically 20 to 30% too narrow, by our tests."], "structure": {"cell": {"a": 8.774, "b": 8.785, "c": 8.788, "alpha": 109.33, "beta": 109.42, "gamma": 109.57}, "sites": [["Zr", "1a", 0, 0, 0], ["Zr", "1a", 0.0009, 0.4996, 0.4982], ["Zr", "1a", 0.0325, 0.7921, 0.2606], ["Zr", "1a", 0.2162, 0.76, 0.9713], ["Zr", "1a", 0.2452, 0.0415, 0.788], ["Zr", "1a", 0.2608, 0.5471, 0.3044], ["Zr", "1a", 0.2993, 0.2659, 0.5469], ["Zr", "1a", 0.4742, 0.7239, 0.7616], ["Zr", "1a", 0.4998, 0.0092, 0.5067], ["Zr", "1a", 0.512, 0.5285, 0.0211], ["Zr", "1a", 0.5283, 0.2897, 0.2566], ["Zr", "1a", 0.7173, 0.7691, 0.475], ["Zr", "1a", 0.7475, 0.977, 0.2198], ["Zr", "1a", 0.7566, 0.4806, 0.7247], ["Zr", "1a", 0.7872, 0.2608, 0.0491], ["Zr", "1a", 0.9647, 0.2255, 0.7516], ["O", "1a", 0.0393, 0.0607, 0.2806], ["O", "1a", 0.0423, 0.2836, 0.036], ["O", "1a", 0.2314, 0.2816, 0.7739], ["O", "1a", 0.2388, 0.7825, 0.7346], ["O", "1a", 0.2801, 0.7779, 0.2372], ["O", "1a", 0.5365, 0.2708, 0.9872], ["O", "1a", 0.729, 0.249, 0.7816], ["O", "1a", 0.7798, 0.5627, 0.5269], ["N", "1a", 0.014, 0.4763, 0.7462], ["N", "1a", 0.2266, 0.4616, 0.4955], ["N", "1a", 0.2618, 0.9985, 0.5411], ["N", "1a", 0.2769, 0.0429, 0.0489], ["N", "1a", 0.4545, 0.4933, 0.2327], ["N", "1a", 0.4671, 0.7499, 0.0211], ["N", "1a", 0.4954, 0.2425, 0.4667], ["N", "1a", 0.5096, 0.7846, 0.5502], ["N", "1a", 0.5469, 0.5211, 0.783], ["N", "1a", 0.7339, 0.9814, 0.9652], ["N", "1a", 0.7437, 0.0292, 0.4793], ["N", "1a", 0.7612, 0.2437, 0.2797], ["N", "1a", 0.7753, 0.7426, 0.2476], ["N", "1a", 0.9587, 0.7411, 0.9785], ["N", "1a", 0.9716, 0.966, 0.7366], ["N", "1a", 0.9947, 0.5443, 0.2676]], "relaxed_in": "r²SCAN", "starting_structure": "a calculated one from the Materials Project"}, "values": {"filled_shells": {"Zr 4d": {"electrons_per_atom": 1.9, "centre_eV": -3.09, "lower_mark_eV": -4.8, "upper_mark_eV": -1.1}, "O 2p": {"electrons_per_atom": 4.9, "centre_eV": -3.87, "lower_mark_eV": -5.0, "upper_mark_eV": -1.6}, "N 2p": {"electrons_per_atom": 4.2, "centre_eV": -1.98, "lower_mark_eV": -3.8, "upper_mark_eV": -0.5}}, "shares_within_0.3_eV_of_the_valence_band_top_percent": {"N 2p": 79, "Zr 4d": 9, "O 2p": 7, "the rest": 4}, "shares_within_0.3_eV_of_the_conduction_band_bottom_percent": {"Zr 4d": 90, "N 2p": 5, "O 2p": 2, "the rest": 2}, "shares_of_the_highest_filled_state_percent": {"N 2p": 85, "Zr 4d": 6, "O 2p": 4, "the rest": 4}, "shares_of_the_lowest_empty_state_percent": {"Zr 4d": 92, "N 2p": 5, "O 2p": 2, "the rest": 2}}, "ground_state": {"method": "r²SCAN", "program": "our DFT code", "energy_above_hull_meV_per_atom": 0, "magnetic_order": "none"}, "run_times": {"this_property": ["Our DFT code, r²SCAN single point with density of states (40 atoms, 4×4×4 k-mesh, 8×8×8 k-mesh for the density of states): 9.7 min on 16 vCPUs (AMD EPYC)."]}}